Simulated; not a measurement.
{"formula": "Na3Sr(CO3)(PO4)", "space_group": "P2_1", "property": "elastic stiffness", "method": {"name": "r²SCAN, from the stresses under strains of about 1% with the atoms relaxed, at 0 K", "program": "dft", "known_error": "In our tests of r²SCAN on semiconductors and insulators without moments, the bulk modulus was typically 6% from the measured one (167 crystals), and the shear modulus 4%, mostly too high (57)."}, "notes": ["The constants are the independent ones, in Voigt's notation, with x along a and y in the plane of a and b.", "The first three moduli are a polycrystal's, as Hill's means of Reuss's and Voigt's bounds, and they give the sound speeds and the Debye temperature. The hydrostatic bulk modulus is a single crystal's, in the limit of zero pressure. The minimum conductivity is Cahill's estimate of what vibrations alone would carry in the same solid fully disordered, at high temperature, and isn't the crystal's.", "An elastically stable crystal can still have unstable vibrations.", "The remaining notes are on the crystal's structure and ground state.", "The gap in r²SCAN is typically 20 to 30% too narrow, by our tests."], "caution": "The crystal's structure or ground state is in some doubt; see the notes after the results.", "structure": {"cell": {"a": 5.28, "b": 6.864, "c": 9.096, "beta": 91.31}, "sites": [["Na", "2a", 0.0142, 0, 0.337], ["Na", "2a", 0.0223, 0.3264, 0.0261], ["Na", "2a", 0.4892, 0.2724, 0.4688], ["Sr", "2a", 0.4704, 0.5969, 0.1803], ["C", "2a", 0.0227, 0.071, 0.6527], ["P", "2a", 0.4909, 0.5555, 0.8256], ["O", "2a", 0.0259, 0.1135, 0.7923], ["O", "2a", 0.187, 0.5735, 0.421], ["O", "2a", 0.2313, 0.0297, 0.5892], ["O", "2a", 0.357, 0.9438, 0.0544], ["O", "2a", 0.2223, 0.5892, 0.8832], ["O", "2a", 0.4734, 0.4264, 0.6871], ["O", "2a", 0.3677, 0.2452, 0.2134]], "relaxed_in": "r²SCAN", "starting_structure": "a calculated one from the Materials Project"}, "values": {"bulk_modulus_GPa": 56.1, "shear_modulus_GPa": 23.1, "young_modulus_GPa": 60.9, "poisson_ratio": 0.32, "elastically_stable": true, "elastic_constants_GPa": {"C11": 109, "C12": 26.5, "C13": 38.3, "C22": 99.3, "C23": 31.9, "C33": 105, "C44": 21.4, "C55": 24.6, "C66": 10.6, "C15": -5.4, "C25": 3.6, "C35": -2.8, "C46": -3.1}, "density_g_per_cm3": 3.14, "hydrostatic_bulk_modulus_GPa": 55.9, "bulk_modulus_bounds_GPa": [55.9, 56.3], "shear_modulus_bounds_GPa": [20.4, 25.7], "universal_anisotropy_index": 1.3, "bulk_over_shear_modulus": 2.43, "young_moduli_along_x_y_z_GPa": [91.6, 86.2, 85.6], "linear_compressibilities_along_x_y_z_per_TPa": [5.65, 6.78, 5.44], "longitudinal_sound_speed_km_per_s": 5.26, "transverse_sound_speed_km_per_s": 2.71, "mean_sound_speed_km_per_s": 3.03, "debye_temperature_K": 388, "minimum_lattice_thermal_conductivity_W_per_m_K": 1.1}, "measured": ["Measured: density 3.05 g/cm³ (crawfordite, natural sample, about 0.81 Sr per formula)."], "ground_state": {"method": "r²SCAN", "program": "dft", "energy_above_hull_meV_per_atom": 10, "magnetic_order": "none"}, "notes_on_the_results": {"notes": ["The remaining notes are on the crystal's structure and ground state.", "The crystal's relaxation moved far from the starting structure.", "Learned potentials relaxed some other structures of this formula and put them higher, and DFT didn't calculate them, so one may still be lower."]}, "run_times": {"this_property": ["r²SCAN relaxation in a fixed cell for the elastic constants, 9 runs (26 atoms, 72 k-points): from 24 s (4 steps) to 60 s (6 steps) on 16 vCPUs (AMD EPYC), summing to 6.3 min."]}}